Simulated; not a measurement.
{"formula": "CsMnP4O12", "space_group": "P2_1", "property": "band gap and magnetic moments under pressure", "method": {"name": "r²SCAN+U (U = 1.7 eV on Mn), from cells of slightly less and more volume with the shape and atoms relaxed, at 0 K", "program": "dft", "known_error": "In our tests of r²SCAN on nine mostly stiff crystals without moments, the gap's dE/d ln V was on average 1.0 eV from the measured one and its dE/dP 7 meV per GPa, though a soft crystal's error per GPa can be many times that, and those tests say nothing of a magnet's slopes."}, "notes": ["The remaining notes are on the crystal's structure and ground state.", "In our tests on oxides, the gap in r²SCAN with a U missed measured ones by 0.5 eV on average, and was about as often too wide as too narrow.", "r²SCAN+U can choose the wrong magnetic order, or give one to a crystal that really has none."], "caution": "Some of these results are doubtful; see the notes after them.", "values": {"gap_slope_with_pressure_meV_per_GPa": 0.4, "gap_slope_with_log_volume_eV": -0.01, "least_direct_gap_slope_with_log_volume_eV": 0.0, "log_moment_slope_with_log_volume": 0.06, "hydrostatic_bulk_modulus_GPa": 34.4}, "structure": {"cell": {"a": 5.242, "b": 13.626, "c": 7.447, "beta": 102.32}, "sites": [["Cs", "2a", 0.1137, -0.0011, 0.3323], ["Mn", "2a", 0.0021, 0.2653, 0.0141], ["P", "2a", 0.2896, 0.6796, 0.3617], ["P", "2a", 0.3654, 0.3213, 0.4037], ["P", "2a", 0.4964, 0.9052, 0.9277], ["P", "2a", 0.5004, 0.6254, 0.0532], ["O", "2a", 0.1268, 0.2807, 0.2739], ["O", "2a", 0.135, 0.7602, 0.2456], ["O", "2a", 0.1594, 0.5904, 0.404], ["O", "2a", 0.2387, 0.897, 0.9769], ["O", "2a", 0.2467, 0.1327, 0.0038], ["O", "2a", 0.2736, 0.6817, 0.9394], ["O", "2a", 0.284, 0.3433, 0.9666], ["O", "2a", 0.337, 0.3757, 0.5675], ["O", "2a", 0.3967, 0.5147, 0.0425], ["O", "2a", 0.4431, 0.7283, 0.5477], ["O", "2a", 0.4684, 0.153, 0.7362], ["O", "2a", 0.4702, 0.8871, 0.7134]], "relaxed_in": "r²SCAN+U (U = 1.7 eV on Mn)", "starting_structure": "a measured one from the Crystallography Open Database"}, "ground_state": {"method": "r²SCAN+U", "program": "dft", "energy_above_hull_meV_per_atom": 0, "band_gap_eV": 1.93, "magnetic_order": "ferromagnetic", "kind_of_order_is_decided_in_this_method": false}, "notes_on_the_results": {"notes": ["With 2% less and more volume (steps of 0.02 in ln V), and the shape and atoms relaxed, in the same magnetic order, the pressure changes by +0.73 and −0.64 GPa, which is a bulk modulus of 34.4 GPa. Each 1% of volume changes a by 0.24%, b by 0.28% and c by 0.52%, and the angles too.", "The r²SCAN+U gap changes by 0 meV when squeezed and by −1 meV when stretched, so dE/d ln V is −0.01 eV and dE/dP is 0.4 meV per GPa.", "The least direct gap changes by −3 meV when squeezed and by −4 meV when stretched, so its dE/d ln V is 0.00 eV and its dE/dP is 0.1 meV per GPa. The two sides differ, so that slope is rough.", "The integral of the spin density's size, which is 0.24 μB per atom, changes by −0.11% when squeezed and by +0.11% when stretched, so d ln m/d ln V is 0.06. The net moment doesn't change.", "A slope of under 1 eV in the volume is within the method's error, so even its sign is unsure.", "The remaining notes are on the crystal's structure and ground state.", "The magnetic order is undecided, since the lowest states are too close to rank with confidence."]}, "run_times": {"this_property": ["r²SCAN+U relaxation in a fixed cell, 7 runs (36 atoms, 80 k-points, spin-polarised): from 80 s (2 steps) to 4.5 min (8 steps) on 16 vCPUs, summing to 21 min.", "r²SCAN+U single point with band energies, 3 runs (36 atoms, 80 k-points, bands at 32 k-points, spin-polarised): 63 to 66 s each on 16 vCPUs (AMD EPYC), summing to 3.2 min.", "Together these used 6.4 vCPU-hours."]}}